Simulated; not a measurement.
{"formula": "Sc2RuGa3", "space_group": "P6_3/mmc", "property": "Bader charges", "method": {"name": "r²SCAN, with Bader's analysis of the density", "program": "our DFT code", "known_error": "In our tests on over 100 crystals, our DFT code's and VASP's mean charges of an element differed by 0.01 e in the median, and by about 0.3 e at most, in perchlorates, where our DFT code's match a calculation with all the electrons."}, "notes": ["A Bader charge is not an oxidation state: in a salt it's usually smaller, and in an alloy it also counts how the atoms share the space.", "Our own script averages the atoms' charges, and gives any maximum of the density on a bond between two like atoms of a non-metal or metalloid to those atoms.", "Electrons between the atoms, as in an electride, count as an atom's unless the density has a maximum there."], "caution": "The crystal's structure or ground state is in some doubt; see the notes after the results.", "structure": {"cell": {"a": 5.226, "c": 8.439}, "sites": [["Sc", "4f", "1/3", "2/3", 0.0529], ["Ru", "2a", 0, 0, 0], ["Ga", "6h", 0.8328, 0.6656, 0.25]], "relaxed_in": "r²SCAN", "starting_structure": "a calculated one from the Alexandria database"}, "values": {"mean_charges_e": {"Sc": 1.48, "Ru": -1.43, "Ga": -0.51}, "mean_basin_volumes_Å3": {"Sc": 11.9, "Ru": 22.6, "Ga": 17.8}}, "ground_state": {"method": "r²SCAN", "program": "our DFT code", "energy_above_hull_meV_per_atom": 0, "magnetic_order": "ferromagnetic", "kind_of_order_is_decided_in_this_method": false}, "notes_on_the_results": {"notes": ["The remaining notes are on the crystal's structure and ground state.", "The magnetic order is undecided, since the lowest states are too close to rank with confidence. DFT often gives a metal weak moments that the real one lacks, so this one's may not be real."]}, "run_times": {"this_property": ["Our DFT code, r²SCAN single point with Bader charges, 2 runs (12 atoms, 600 k-points, spin-polarised): 33 to 35 s each on 16 vCPUs (AMD EPYC)."]}}